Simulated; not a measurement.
{"formula": "Bi2V3(PO4)6", "space_group": "P1", "property": "effective masses", "method": {"name": "r²SCAN+U without spin–orbit coupling or phonons, as the bare bands' conductivity masses, averaged over each edge's carriers at 300 K", "program": "The DFT code and BoltzTraP2 26.3.1"}, "notes": ["A carrier's mass is the harmonic mean over directions.", "The distance to the next band is the least at one k-point, among the states within 0.1 eV of the edge.", "A density-of-states mass is that of one band with both spins which would hold as many carriers.", "The moments are held in their order, which a real crystal may have lost at 300 K. Another order, even of nearly the same energy, can halve or double a heavy mass.", "Values are capped at 50 mₑ. A heavier mass is only rough, and the interpolation's noise can make it far too light.", "These masses can depend strongly on the U, and with the same U two codes differed by a quarter in one of our tests. Real carriers in such a crystal may hop as small polarons, which are left out.", "Coordinates of k are in the reciprocal axes of the conventional cell.", "The remaining notes are on the crystal's structure and ground state.", "In our tests on oxides, the gap in r²SCAN with a U missed measured ones by 0.5 eV on average, and was about as often too wide as too narrow.", "r²SCAN+U can choose the wrong magnetic order, or give one to a crystal that really has none.", "With a U, an order of the d orbitals can distort a crystal far more than it really does."], "caution": "Some of these results are doubtful; see the notes after them.", "structure": {"cell": {"a": 8.376, "b": 8.407, "c": 8.899, "alpha": 62.23, "beta": 62.16, "gamma": 60.17}, "sites": [["Bi", "1a", 0, 0, 0], ["Bi", "1a", 0.4805, 0.4729, 0.5691], ["V", "1a", 0.1564, 0.1446, 0.5477], ["V", "1a", 0.6448, 0.6329, 0.083], ["V", "1a", 0.842, 0.836, 0.4798], ["P", "1a", 0.0192, 0.4528, 0.7627], ["P", "1a", 0.2285, 0.9282, 0.2634], ["P", "1a", 0.4601, 0.7545, 0.769], ["P", "1a", 0.5787, 0.2228, 0.263], ["P", "1a", 0.7615, 0.0124, 0.7667], ["P", "1a", 0.9431, 0.5786, 0.2568], ["O", "1a", 0.022, 0.3955, 0.3912], ["O", "1a", 0.0807, 0.6579, 0.085], ["O", "1a", 0.094, 0.8073, 0.3446], ["O", "1a", 0.1003, 0.2488, 0.7469], ["O", "1a", 0.1845, 0.0125, 0.4028], ["O", "1a", 0.1862, 0.5078, 0.7264], ["O", "1a", 0.1911, 0.0642, 0.0879], ["O", "1a", 0.2547, 0.8933, 0.761], ["O", "1a", 0.3979, 0.1818, 0.4017], ["O", "1a", 0.4337, 0.7754, 0.2465], ["O", "1a", 0.4853, 0.7087, 0.9469], ["O", "1a", 0.5115, 0.5689, 0.7371], ["O", "1a", 0.5452, 0.4275, 0.248], ["O", "1a", 0.5777, 0.1778, 0.7273], ["O", "1a", 0.5898, 0.8678, 0.6217], ["O", "1a", 0.6499, 0.186, 0.0885], ["O", "1a", 0.716, 0.8652, 0.9472], ["O", "1a", 0.752, 0.0887, 0.3454], ["O", "1a", 0.7935, 0.5494, 0.2229], ["O", "1a", 0.8109, 0.748, 0.3424], ["O", "1a", 0.8699, 0.4629, 0.9437], ["O", "1a", 0.8754, 0.909, 0.6232], ["O", "1a", 0.9025, 0.0916, 0.7506], ["O", "1a", 0.9175, 0.5839, 0.6189]], "relaxed_in": "r²SCAN+U (U = 1 eV on V)", "starting_structure": "a calculated one from the Alexandria database"}, "values": {"electron_mass_mₑ": 21, "electron_masses_by_direction_mₑ": {"at 6° from the normal to the ab plane": 10, "at 14° from the normal to the ac plane": 40, "at 5° from a": "over 50"}, "electron_density_of_states_mass_mₑ": 10, "effective_density_of_conduction_states_at_300_K_per_cm3": 8.3e+20, "conduction_bottom_at": "near k = (0.2, 0.17, 0.25)", "distance_to_the_next_conduction_band_of_its_spin_eV": 0.01, "distance_to_the_conduction_bottom_of_the_other_spin_eV": 0.16, "hole_mass_mₑ": 44, "hole_masses_by_direction_mₑ": {"at 12° from the normal to the ab plane": 27, "at 8° from the normal to the bc plane": 48, "at 5° from b": "over 50"}, "hole_density_of_states_mass_mₑ": 13, "effective_density_of_valence_states_at_300_K_per_cm3": 1.2e+21, "valence_top_at": "Γ", "distance_to_the_next_valence_band_of_its_spin_eV": 0.01, "distance_to_the_valence_top_of_the_other_spin_eV": 1.11}, "ground_state": {"method": "r²SCAN+U", "program": "dft", "energy_above_hull_meV_per_atom": 68, "magnetic_order": "ferromagnetic", "kind_of_order_is_decided_in_this_method": false}, "notes_on_the_results": {"notes": ["Electrons, whose edge lies at a point near k = (0.2, 0.17, 0.25): 10.3 mₑ at 6° from the normal to the ab plane, 39.6 at 14° from the normal to the ac plane and 57 at 5° from a, with a harmonic mean of 21.4. Their density-of-states mass, that of one band with both spins which would hold as many carriers as all their valleys do, is 10.3 mₑ. At the edge's own wavevector, the next band of its spin lies 0.08 eV higher. Among the states within 0.1 eV of the edge, that vertical distance falls to about 0.01 eV. The other spin's edge lies about 0.16 eV higher.", "The valence band comes within 0.02 eV of its top at a point near k = (0.2, 0.17, 0.25) too.", "Holes, whose edge lies at Γ: 27.4 mₑ at 12° from the normal to the ab plane, 47.5 at 8° from the normal to the bc plane and 91 at 5° from b, with a harmonic mean of 43.8. Their band comes within 0.02 eV of that edge at a point near k = (0.2, 0.17, 0.25), where the gap counts as direct. Their density-of-states mass, that of one band with both spins which would hold as many carriers as all their valleys do, is 13.0 mₑ. At the edge's own wavevector, the next band of its spin lies 0.14 eV lower. Among the states within 0.1 eV of the edge, that vertical distance falls to about 0.01 eV. The other spin's edge lies about 1.11 eV lower.", "HSE06 puts the conduction bottom at zone-boundary point k = (0.5, 0, 0), so the electrons' masses may differ from these.", "The gap of these bands, 0.85 eV, is well under HSE06's, 1.97, but HSE06 can overstate the gaps of such compounds, so either may be the nearer.", "The remaining notes are on the crystal's structure and ground state.", "The crystal's relaxation began in space group R3 with 35 atoms in the primitive cell, and didn't keep that symmetry.", "The magnetic order is undecided, since the lowest states are too close to rank with confidence.", "The gap depends on the order: in r²SCAN+U and on the same k-points, another state, with opposed spins and no net moment, has a gap that is 0.06 eV wider."], "on_the_method": {"known_error": "We have no test on magnets or on bands as narrow as its electrons' and holes', whose masses depend strongly on the functional and the U, and whose real carriers often hop as small polarons."}}, "run_times": {"this_property": ["r²SCAN+U single point with band energies, 5 runs (35 atoms, 144 k-points, spin-polarised): from 2.0 min (bands at 2 k-points) to 5.5 min (bands at 320 k-points) on 16 vCPUs (AMD EPYC), summing to 20 min.", "BoltzTraP2, band interpolation and Boltzmann transport (35 atoms, 11 bands, 325 irreducible k-points): 4 s on 4 vCPUs (AMD EPYC).", "Together these used 5.3 vCPU-hours."]}}